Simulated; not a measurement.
{"formula": "C16H6O10V2", "space_group": "I4_122", "property": "magnetic ground state among collinear orders", "method": {"name": "r²SCAN+rVV10", "program": "dft", "known_error": "On insulators without a U in our tests, it told rightly whether a magnet has a net moment or is an antiferromagnet in 124 of 135, missed measured ordered moments by 0.4 μB on average, and gave an order to 9 of 22 that really have none. Its competing phases and elements may have used any of our builds. Put on one zero, their energies agreed within 0.13 meV per atom in nine of ten, but about one magnetic run in fifty ended in another state."}, "notes": ["The moments are spins alone, and a site's is that within a sphere whose radius is about 0.4 of its atom's shortest bond.", "A label such as O1 counts that element's sites, in the structure's order.", "Without a U, the gap in r²SCAN+rVV10 of a compound with moments on an open d shell can be several times too narrow."], "caution": "Some of these results are doubtful; see the notes after them.", "structure": {"cell": {"a": 15.008, "c": 11.866}, "sites": [["V", "8e", 0.1983, 0.8017, 0], ["H", "8c", 0, 0, 0.1098], ["H", "16g", 0.0707, 0.6245, 0.8288], ["C", "8c", 0, 0, 0.201], ["C", "8c", 0, 0, 0.4381], ["C", "16g", 0.0402, 0.5689, 0.8721], ["C", "16g", 0.0422, 0.5677, 0.9893], ["C", "16g", 0.0924, 0.6391, 0.0481], ["O", "8f", 0.7594, 0.25, 0.125], ["O", "16g", 0.1044, 0.711, -0.0062], ["O", "16g", 0.12, 0.6232, 0.146]], "relaxed_in": "r²SCAN+rVV10", "starting_structure": "a measured one from the Crystallography Open Database"}, "values": {"magnetic_order": "ferromagnetic", "kind_of_order_is_decided_in_this_method": false, "net_moment_μB_per_formula_unit": 1.0, "magnetisation_T": 0.035, "site_moments_μB": {"V": 0.79, "O1": -0.09}, "list_of_orders": [{"order": "parallel spins", "energy_meV_per_magnetic_atom": 0}, {"order": "spins opposed in none of the V–V pairs at 3.35 Å and half at 8.42 Å", "energy_meV_per_magnetic_atom": 0.0}, {"order": "spins opposed in none of the V–V pairs at 3.35 Å and all at 8.42 Å", "energy_meV_per_magnetic_atom": 0.3}, {"order": "spins opposed in 1/4 of the V–V pairs at 3.35 Å and none at 8.42 Å", "energy_meV_per_magnetic_atom": 6.9}, {"order": "spins opposed in all of the V–V pairs at 3.35 Å and none at 8.42 Å", "energy_meV_per_magnetic_atom": 32}]}, "ground_state": {"method": "r²SCAN+rVV10", "program": "dft", "energy_above_hull_meV_per_atom": 181}, "notes_on_the_results": {"notes": ["The formula unit of a net moment is C8H3O5V.", "By their coarse meshes of k-points, the list's energies can be several meV off.", "The magnetic order is undecided, since the lowest states are too close to rank with confidence. One of them has opposed spins and no net moment, and the values are for another.", "This is the lowest state found from ten collinear starts. The list's distances and energies, per V, are from rougher runs with fewer k-points, on the structure relaxed from parallel spins. With the full k-points, and relaxed only where that promised a gain, the best other state lies within 0.1 meV per V of it. The list leaves out further states, from +13.4 up."]}}